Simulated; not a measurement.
{"formula": "KNa4Cu3F12", "space_group": "Im-3", "property": "band gap", "method": {"name": "HSE06, without phonons or spin–orbit coupling", "program": "dft", "known_error": "In our tests HSE06 and r²SCAN disagreed on which magnets are half-metals, as on Co₂MnSi and Co₂FeSi, and we have no test of one spin's gap against measurement."}, "notes": ["HSE06 exaggerates a metal's splitting of the spins, and can make a half-metal of one that really has no such gap, or no moments.", "The calculation keeps the crystal's symmetry, so it could miss a gap that needs orbitals or charges to order, or atoms to pair.", "The remaining notes are on the crystal's structure and ground state.", "Without a U, r²SCAN can turn an insulating oxide or halide with moments into a metal.", "r²SCAN can give a metal moments that are too large, or that the real one lacks, and can choose the wrong order."], "caution": "The crystal's structure or ground state is in some doubt; see the notes after the results.", "values": {"band_gap_eV": 0.0, "gap_of_one_spin_eV": 5.74, "sizes_of_the_largest_moments_within_atomic_spheres_μB": {"Cu": 0.61}}, "structure": {"cell": {"a": 8.027}, "sites": [["K", "2a", 0, 0, 0], ["Na", "8c", 0.25, 0.25, 0.25], ["Cu", "6b", 0, 0.5, 0.5], ["F", "24g", 0, 0.1582, 0.3343]], "relaxed_in": "r²SCAN", "starting_structure": "a calculated one from the Alexandria database"}, "ground_state": {"method": "r²SCAN", "program": "dft", "energy_above_hull_meV_per_atom": 52, "band_gap_eV": 0.0, "magnetic_order": "ferromagnetic", "kind_of_order_is_decided_in_this_method": false}, "notes_on_the_results": {"notes": ["It is a half-metal in HSE06: the minority spin has a gap of 5.74 eV, with the Fermi level about 1.7 eV above the gap's lower edge.", "In r²SCAN it is a half-metal too.", "The remaining notes are on the crystal's structure and ground state.", "The magnetic order is undecided, since the lowest states are too close to rank with confidence.", "The ground state's Fermi level lies less than 0.1 eV above a gap of about 0.8 eV, with 2 electrons between them for every 20 atoms, and less than 0.1 eV below a gap of about 1.7 eV, with 1 hole between them for every 20 atoms. A functional without exact exchange, or a high symmetry, can spread out a carrier that the real crystal traps."]}, "run_times": {"this_property": ["HSE06 single point with band energies, 2 runs (20 atoms, 4×4×4 k-mesh, bands at 2 k-points, spin-polarised): 1.9 to 2.1 min each on 16 vCPUs (Intel Xeon).", "PBEsol+U single point, 2 runs (20 atoms, 3×3×3 k-mesh, spin-polarised): 9 s each on 4 vCPUs (Intel Xeon).", "PBEsol+U search for the lowest filling of the orbitals (20 atoms, 3×3×3 k-mesh, spin-polarised, light settings): 56 s on 4 vCPUs (Intel Xeon).", "Together these used 69 vCPU-minutes."]}}